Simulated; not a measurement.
{"property": "how strain changes a point defect's energies", "host": "bcc Nb", "formula": "Nb", "defect": "Sc on a site of Nb", "symbol": "Sc_Nb", "method": "Plane-wave PAW DFT, in a supercell of 128 sites with 6×6×6 k-points, Methfessel–Paxton smearing of 0.2 eV and the defect's own symmetry, at 0 K and without vibrations, dispersion or spin–orbit coupling. It started on that site and was rattled and relaxed, and no other site was searched. PBEsol relaxed the atoms to 0.005 eV/Å without strain, and to 0.01 at each strain of the series. r²SCAN and RPBE each moved the atoms again, without strain. Each method has its own lattice and elastic constants, and its cutoff's middle is 390 eV in PBEsol, 450 eV in r²SCAN and 390 eV in RPBE. Each relaxed cell was searched for lower electronic states of that symmetry. A strained one starts from the unstrained structure and magnetic order, so another form may come lower under strain. Dipoles come from the stress less the perfect supercell's, averaged over the defect's own symmetry.", "known_error": "On about 4×4×4 k-points the main method (PBEsol, or RPBE in Fe, Co and Ni) missed 63 measured volumes of solutes and vacancies in elemental metals by just over 25% of their mean size on average, with every clear sign right, which narrowly fails a mark that was set beforehand. It was worst in iron and for both vacancies that were checked, whose contractions came out about twice the measured ones. No compound was checked. The series' departures from straight lines depend on the k-mesh, and are unsure.", "definitions": "Strain and stress are positive in tension. The conventional cell's a lies along x and its b in the plane of x and y, and tensors are listed as xx, yy, zz, yz, xz and xy. The elastic dipole is minus the formation energy's slope in the strain, with the atoms' chemical potentials fixed. The relaxation volume is that energy's slope in the pressure, where 1 Å³ is 6.24 meV/GPa. It's the crystal's change of volume at a fixed number of sites. An atom's listed neighbours are only its nearest, and may leave out bonds that are over about a tenth longer. Under biaxial strain the crystal is a film on the named plane with a free face, and under uniaxial stress a bar along the named direction with free sides, both by linear elasticity.", "notes": ["PBEsol's C44 for niobium is about half the measured one.", "In PBEsol the program doubted the state or energy of the defect (unfinished search for lower states)."], "host_crystal": {"space_group": "Im-3m", "a_b_c_Å": {"PBEsol": [3.271, 3.271, 3.271], "r²SCAN": [3.303, 3.303, 3.303], "RPBE": [3.329, 3.329, 3.329]}, "volume_per_atom_Å3": {"PBEsol": 17.51, "r²SCAN": 18.02, "RPBE": 18.45}, "bulk_modulus_GPa": {"PBEsol": 182, "r²SCAN": 175, "RPBE": 163}, "elastic_constants_in_PBEsol_GPa": {"C11": 265, "C12": 141, "C44": 15}}, "structure_in_PBEsol": {"point_group_within_0.04_Å": "m-3m", "in_words": "One Sc has 8 Nb at 2.90 Å, and lies on a site of Nb, which in the perfect crystal has 8 neighbours at a mean 2.83 Å.", "nearest_atoms_Å": ["Sc 0.00 0.00 0.00", "Nb 1.68 1.68 -1.68", "Nb -1.68 -1.68 1.68", "Nb -1.68 -1.68 -1.68", "Nb -1.68 1.68 -1.68", "Nb 1.68 1.68 1.68", "Nb 1.68 -1.68 -1.68", "Nb 1.68 -1.68 1.68", "Nb -1.68 1.68 1.68"]}, "elastic_dipole_eV": {"PBEsol": [3.9, 3.9, 3.9, 0.0, 0.0, 0.0], "r²SCAN": [4.4, 4.4, 4.4, 0.0, 0.0, 0.0], "RPBE": [4.4, 4.4, 4.4, 0.0, 0.0, 0.0]}, "relaxation_volume_Å3": {"PBEsol": 3.4, "r²SCAN": 4.0, "RPBE": 4.3}, "slopes_of_the_formation_energy": {"meV_per_%_of_biaxial_strain": {"(1 1 0)": {"PBEsol": -19, "r²SCAN": -21, "RPBE": -23}}, "meV_per_%_of_strain_under_uniaxial_stress": {"[1 0 0]": {"PBEsol": -12, "r²SCAN": -13, "RPBE": -13}}}, "agreement_of_the_methods": "Each of the defect's volumes and slopes has 3 methods. Of the 3 that aren't close to zero, they agree on every sign, and their range is a median 17% of the largest size.", "series_in_PBEsol": {"hydrostatic_pressure": {"volume_change_%": [-1.5, 0.0, 1.5], "pressure_GPa": [2.82, 0.0, -2.65], "defect": {"change_in_formation_energy_meV": [57, 0, -60], "mean_distance_from_Sc_to_its_8_nearest_Nb_Å": [2.885, 2.904, 2.925]}}, "biaxial_strain_on_(1 1 0)": {"strain_%": [-2.0, -1.0, 0.0, 1.0, 2.0], "stress_GPa": [-2.98, -1.47, 0.0, 1.09, 1.8], "volume_change_per_unit_strain": 0.49, "defect": {"change_in_formation_energy_meV": [39, 18, 0, -21, -33], "mean_distance_from_Sc_to_its_8_nearest_Nb_Å": [2.89, 2.897, 2.904, 2.91, 2.915]}}, "uniaxial_stress_along_[1 0 0]": {"strain_%": [-1.0, 0.0, 1.0], "stress_GPa": [-1.64, 0.0, 1.69], "volume_change_per_unit_strain": 0.3, "defect": {"change_in_formation_energy_meV": [11, 0, -13], "mean_distance_from_Sc_to_its_8_nearest_Nb_Å": [2.899, 2.904, 2.908]}}}, "run_times": ["PBEsol relaxation, in the DFT code (128 atoms): 277 s on 32 vCPUs (Intel Xeon).", "PBEsol relaxation and search for lower states of the perfect supercell, in the DFT code (128 atoms): 96 s on 32 vCPUs (AMD EPYC).", "PBEsol relaxation and search for lower states, in the DFT code, in which at least one calculation stopped for want of memory, 2 runs (128 atoms): 427 to 1,725 s each on 32 vCPUs (AMD EPYC).", "PBEsol relaxations and searches for lower states under strain of the perfect supercell, in the DFT code, 3 runs (128 atoms): 195 to 1,196 s each on 32 vCPUs (AMD EPYC).", "PBEsol relaxations and searches for lower states under strain, in the DFT code, in which at least one calculation stopped for want of memory, 6 runs (128 atoms): 328 to 5,543 s each on 32 vCPUs (AMD EPYC, AMD EPYC 9755, Intel Xeon).", "r²SCAN relaxation and search for lower states of the perfect supercell, in the DFT code (128 atoms): 121 s on 32 vCPUs (AMD EPYC).", "r²SCAN relaxation and search for lower states, in the DFT code (128 atoms): 774 s on 32 vCPUs (AMD EPYC 9755).", "RPBE relaxation and search for lower states of the perfect supercell, in the DFT code (128 atoms): 129 s on 32 vCPUs (AMD EPYC).", "RPBE relaxation and search for lower states, in the DFT code (128 atoms): 368 s on 32 vCPUs (AMD EPYC 9755)."]}